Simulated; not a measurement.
{"series": "Added Cl atoms in amorphous In–Ga oxide (In:Ga = 2:1)", "what_changes": "the site", "about": "These values are gathered from the members' own records, and the series may have further members that aren't given here. A pair of members is compared in the methods that have both. The methods disagree on it if two put it in opposite orders, each by more than any stated margin, and it's otherwise too close to tell if one is within that margin. Signs are counted likewise. A percentage is null where the mean size is within the margin. Agreement between methods doesn't show that they're right.", "quantities": [{"quantity": "the formation energy at charge −1, in eV", "methods_and_checks": ["Plane-wave PAW DFT in our DFT code, in periodic amorphous cells of about 72 metal atoms that a learned potential quenched and r²SCAN relaxed. r²SCAN found the structures, and the hybrids are single points there. DD-PBE0 has 1/ε∞ of exact exchange, and HISS is a double range-separated hybrid. Each site is an O that was chosen at random, apart from its cell's others. \"HSE06, relaxed\" is no single point, but has each structure converged again in HSE06. At each charge DFT relaxed starting structures about the site. Where a first round of those gave a form of the wanted sort, with an even number of electrons, a learned potential proposed more. The lowest form of that sort was taken, which needn't be the lowest in the cell. Where hops were searched, it then settled, step by step, into any lower minimum that it reaches with its charge kept, either over less than 0.2 eV or, if that minimum is no hop away, by a way no higher than its lowest hop. The film wasn't annealed about it. Only the ion Cl⁻ was searched, between the film's atoms or in the place of an O that it pushes out. The first starts lay within about 3.5 Å of the chosen O, and were followed wherever they relaxed to. A formation energy has the Fermi level at the same method's conduction edge, counts Cl from ½Cl₂ at rest, and has Kumagai and Oba's correction for a charge's images. A site that has no such form, as one that traps nothing, has no value. At 30 sites of ten such defects in three compositions, r²SCAN's search was repeated with up to twice the starts and other random shakes. Of their 55 forms, 51 kept their energy within 0.05 eV. The other four differed by 0.3 to 0.5 eV (20 to 35% of r²SCAN's mean gap), two each way, so a search can miss a lower form. In cells four times as large, relaxed again in r²SCAN at the lower cutoff and with no new search, 55 formation energies moved by 0.13 eV, and 39 levels by 0.12 (root mean squares; both about 9% of that gap). Those of charged added O, of two holes and of two trapped electrons moved by up to 0.5. At the same structures, 16 r²SCAN levels differed in VASP by 0.04 eV, and 47 formation energies by 0.08 (root mean squares; 3 and 6% of that gap). No energy or level of this defect in an amorphous film was compared with a measurement, so those and their trends with composition are unchecked. In crystals, the enthalpies of making ZnCl₂, GaCl₃ and InCl₃ from their metals' oxides and Cl₂, with O₂ given off, were compared with measured ones, at 298 K and with r²SCAN's harmonic modes. HSE06's were 0.06 eV off for each Cl (a root mean square; 25% of these small enthalpies), within our bar of 0.2 eV, r²SCAN's 28%, DD-PBE0's 24% and HISS's 9%. HSE06's changes between metals were off by 12% of the measured changes, within our bar of 50%. None has dispersion, which would lower these open crystals, so errors may cancel there. HSE06's gap of amorphous InGaZnO₄ is 21% under measured ones, and DD-PBE0's and HISS's are 8 to 9% over."], "members": [{"member": "cell 1, site 134", "note": "Its own metals are In2.", "r²SCAN": 0.12, "HSE06": 0.17, "DD-PBE0": -0.2, "HISS": -0.5, "HSE06, relaxed": 0.13}, {"member": "cell 2, site 149", "note": "Its own metals are In3.", "r²SCAN": -0.22, "HSE06": -0.04, "DD-PBE0": -0.42, "HISS": -0.71, "HSE06, relaxed": -0.08}, {"member": "cell 3, site 81", "note": "Its own metals are In2Ga.", "r²SCAN": -0.55, "HSE06": -0.54, "DD-PBE0": -0.92, "HISS": -1.31, "HSE06, relaxed": -0.55}, {"member": "cell 4, site 80", "note": "Its own metals are InGa. A form of it settled lower while its hops were searched.", "r²SCAN": -0.71, "HSE06": -0.66, "DD-PBE0": -1.04, "HISS": -1.36, "HSE06, relaxed": -0.7}, {"member": "cell 5, site 160", "note": "Its own metals are In2. A form of it settled lower while its hops were searched.", "r²SCAN": -0.81, "HSE06, relaxed": -0.45}, {"member": "cell 6, site 78", "note": "Its own metals are Ga.", "r²SCAN": -0.25, "HSE06": -0.07, "DD-PBE0": -0.44, "HISS": -0.65, "HSE06, relaxed": -0.11}, {"member": "cell 7, site 164", "note": "Its own metals are In2Ga. A form of it settled lower while its hops were searched.", "r²SCAN": -0.34, "HSE06": -0.2, "DD-PBE0": -0.57, "HISS": -0.76, "HSE06, relaxed": -0.24}, {"member": "cell 8, site 99", "note": "Its own metals are In2.", "r²SCAN": -0.7, "HSE06": -0.72, "DD-PBE0": -1.12, "HISS": -1.74, "HSE06, relaxed": -0.75}]}, {"quantity": "the barrier of the lowest hop found at charge −1 (Cl moves to another place), in eV", "methods_and_checks": ["Plane-wave PAW DFT in our DFT code, in periodic amorphous cells of about 72 metal atoms that a learned potential quenched and r²SCAN relaxed. r²SCAN found the structures, and the hybrids are single points there. DD-PBE0 has 1/ε∞ of exact exchange, and HISS is a double range-separated hybrid. Each site is an O that was chosen at random, apart from its cell's others. \"HSE06, relaxed\" is no single point, but has each structure converged again in HSE06. At each charge DFT relaxed starting structures about the site. Where a first round of those gave a form of the wanted sort, with an even number of electrons, a learned potential proposed more. The lowest form of that sort was taken, which needn't be the lowest in the cell. Where hops were searched, it then settled, step by step, into any lower minimum that it reaches with its charge kept, either over less than 0.2 eV or, if that minimum is no hop away, by a way no higher than its lowest hop. The film wasn't annealed about it. Only the ion Cl⁻ was searched, between the film's atoms or in the place of an O that it pushes out. The first starts lay within about 3.5 Å of the chosen O, and were followed wherever they relaxed to. A hop moves the defect by over 1.5 Å, or changes which anions are bonded to each other. It keeps its charge all the way, and in r²SCAN has a barrier back of at least 0.15 eV. Ways on which the charge leaves for a band weren't aimed at, and don't count. A move of under 2.5 Å counts only if the ion both loses a metal and gains one. Changing places with an O was hardly searched. A hop may only cross the void that it's in, and leaving that can take several times as much, so the lowest doesn't show how mobile it is. A hop's barrier is r²SCAN's highest saddle over the start, with no zero-point energy or correction for images. Where it has several, those within 0.1 eV of that one were tested too, and some lower ones, as where its prefactor is large. Its rate adds the waiting time over any of them that lengthens the wait by a quarter or more in some method. An untested one may still be the slowest. A rate is along that one way, and counts no time in any minimum but the start. A hop's end may fall further. A single hop may be undone, so these aren't the activation energies of diffusion. A hop is a site's lowest of its sort in r²SCAN, even where the defect would sooner ionise. A site has no value where none of that sort was converged, and may have none where its search suggests a lower one, so those that have one needn't be typical. Nor has it one in a method in which the hop is shallow, with a filled level at its start or a counted saddle over the conduction edge or within 0.3 eV of it. Of a site's hops that end with the same sort of bonds among anions, only the lowest counts, and none does where a lower way was left unjoined. At 14 sites of seven such defects in two compositions, r²SCAN's search was repeated with about twice the starts and paths. Two, of F and Cl in an O's place, found lower starts and hadn't ended. Of the others' 14 lowest barriers, eight stayed within 0.05 eV, and six fell, by 3 to 23%, so a lower hop is often missed. Converged again in cells four times as large, in r²SCAN at the lower cutoff, 13 barriers moved by 0.06 eV (root mean square; 4% of their mean), and one of them by about 20%. Another, which moves 26 atoms, didn't converge there. At the same structures, 94 r²SCAN barriers, none of them O₂'s, differed in VASP by 0.05 eV (root mean square; 4% of their mean), and the oxide ion's by 9%. Against the RPA at the same structures, 131 barriers of F, Cl, N₂ and the oxide ion differed by 8% in r²SCAN, 4% in HSE06, 5% in DD-PBE0 and 14% in HISS (root mean squares, over their mean of 1.3 eV). These defects' prefactors weren't tested, and nor was the harmonic approximation. We know of no measured barrier or rate that is surely this defect's, so these values are unchecked."], "members": [{"member": "cell 1, site 134", "note": "Its own metals are In2.", "r²SCAN": 1.37, "HSE06": 1.44, "DD-PBE0": 1.46, "HISS": 1.64, "HSE06, relaxed": 1.45}, {"member": "cell 2, site 149", "note": "Its own metals are In3.", "r²SCAN": 0.93, "HSE06": 0.72, "DD-PBE0": 0.72, "HISS": 0.56, "HSE06, relaxed": 0.71}, {"member": "cell 3, site 81", "note": "Its own metals are In2Ga.", "r²SCAN": 1.42, "HSE06": 1.65, "DD-PBE0": 1.68, "HISS": 2.1, "HSE06, relaxed": 1.65}, {"member": "cell 5, site 160", "note": "Its own metals are In2. It starts from a lower form than the first search's, into which it settled.", "r²SCAN": 1.03, "HSE06": 0.97, "DD-PBE0": 0.97, "HISS": 0.92, "HSE06, relaxed": 0.97}, {"member": "cell 6, site 78", "note": "Its own metals are Ga.", "r²SCAN": 1.44, "HSE06": 1.38, "DD-PBE0": 1.39, "HISS": 1.39, "HSE06, relaxed": 1.37}, {"member": "cell 7, site 164", "note": "Its own metals are In2Ga. It starts from a lower form than the first search's, into which it settled.", "r²SCAN": 1.77, "HSE06": 1.5, "DD-PBE0": 1.47, "HISS": 1.02, "HSE06, relaxed": 1.52}], "agreement": {"margin": 0.05, "all methods": {"on_each_member's_sign": {"agree": 6, "disagree": 0}, "on_each_pair's_order": {"agree": 9, "disagree": 4, "too_close_to_tell": 2}}, "HSE06 against r²SCAN": {"on_each_member's_sign": {"agree": 6, "disagree": 0}, "on_each_pair's_order": {"agree": 11, "disagree": 2, "too_close_to_tell": 2}, "mean_difference": -0.05, "mean_absolute_difference_as_percent_of_the_mean_size": 11.3, "mean_absolute_difference_in_changes_between_members_as_percent_of_their_mean_size": 60.9}, "DD-PBE0 against r²SCAN": {"on_each_member's_sign": {"agree": 6, "disagree": 0}, "on_each_pair's_order": {"agree": 10, "disagree": 2, "too_close_to_tell": 3}, "mean_difference": -0.045, "mean_absolute_difference_as_percent_of_the_mean_size": 12.2, "mean_absolute_difference_in_changes_between_members_as_percent_of_their_mean_size": 67.7}, "HISS against r²SCAN": {"on_each_member's_sign": {"agree": 6, "disagree": 0}, "on_each_pair's_order": {"agree": 9, "disagree": 4, "too_close_to_tell": 2}, "mean_difference": -0.055, "mean_absolute_difference_as_percent_of_the_mean_size": 28.0, "mean_absolute_difference_in_changes_between_members_as_percent_of_their_mean_size": 166.6}, "HSE06, relaxed against r²SCAN": {"on_each_member's_sign": {"agree": 6, "disagree": 0}, "on_each_pair's_order": {"agree": 11, "disagree": 2, "too_close_to_tell": 2}, "mean_difference": -0.0483, "mean_absolute_difference_as_percent_of_the_mean_size": 11.4, "mean_absolute_difference_in_changes_between_members_as_percent_of_their_mean_size": 60.4}}}, {"quantity": "the barrier of the lowest hop found at charge −1 (Cl changes places with an O), in eV", "methods_and_checks": ["Plane-wave PAW DFT in our DFT code, in periodic amorphous cells of about 72 metal atoms that a learned potential quenched and r²SCAN relaxed. r²SCAN found the structures, and the hybrids are single points there. DD-PBE0 has 1/ε∞ of exact exchange, and HISS is a double range-separated hybrid. Each site is an O that was chosen at random, apart from its cell's others. \"HSE06, relaxed\" is no single point, but has each structure converged again in HSE06. At each charge DFT relaxed starting structures about the site. Where a first round of those gave a form of the wanted sort, with an even number of electrons, a learned potential proposed more. The lowest form of that sort was taken, which needn't be the lowest in the cell. Where hops were searched, it then settled, step by step, into any lower minimum that it reaches with its charge kept, either over less than 0.2 eV or, if that minimum is no hop away, by a way no higher than its lowest hop. The film wasn't annealed about it. Only the ion Cl⁻ was searched, between the film's atoms or in the place of an O that it pushes out. The first starts lay within about 3.5 Å of the chosen O, and were followed wherever they relaxed to. A hop moves the defect by over 1.5 Å, or changes which anions are bonded to each other. It keeps its charge all the way, and in r²SCAN has a barrier back of at least 0.15 eV. Ways on which the charge leaves for a band weren't aimed at, and don't count. A move of under 2.5 Å counts only if the ion both loses a metal and gains one. Changing places with an O was hardly searched. A hop may only cross the void that it's in, and leaving that can take several times as much, so the lowest doesn't show how mobile it is. A hop's barrier is r²SCAN's highest saddle over the start, with no zero-point energy or correction for images. Where it has several, those within 0.1 eV of that one were tested too, and some lower ones, as where its prefactor is large. Its rate adds the waiting time over any of them that lengthens the wait by a quarter or more in some method. An untested one may still be the slowest. A rate is along that one way, and counts no time in any minimum but the start. A hop's end may fall further. A single hop may be undone, so these aren't the activation energies of diffusion. A hop is a site's lowest of its sort in r²SCAN, even where the defect would sooner ionise. A site has no value where none of that sort was converged, and may have none where its search suggests a lower one, so those that have one needn't be typical. Nor has it one in a method in which the hop is shallow, with a filled level at its start or a counted saddle over the conduction edge or within 0.3 eV of it. Of a site's hops that end with the same sort of bonds among anions, only the lowest counts, and none does where a lower way was left unjoined. At 14 sites of seven such defects in two compositions, r²SCAN's search was repeated with about twice the starts and paths. Two, of F and Cl in an O's place, found lower starts and hadn't ended. Of the others' 14 lowest barriers, eight stayed within 0.05 eV, and six fell, by 3 to 23%, so a lower hop is often missed. Converged again in cells four times as large, in r²SCAN at the lower cutoff, 13 barriers moved by 0.06 eV (root mean square; 4% of their mean), and one of them by about 20%. Another, which moves 26 atoms, didn't converge there. At the same structures, 94 r²SCAN barriers, none of them O₂'s, differed in VASP by 0.05 eV (root mean square; 4% of their mean), and the oxide ion's by 9%. Against the RPA at the same structures, 131 barriers of F, Cl, N₂ and the oxide ion differed by 8% in r²SCAN, 4% in HSE06, 5% in DD-PBE0 and 14% in HISS (root mean squares, over their mean of 1.3 eV). These defects' prefactors weren't tested, and nor was the harmonic approximation. We know of no measured barrier or rate that is surely this defect's, so these values are unchecked."], "members": [{"member": "cell 4, site 80", "note": "Its own metals are InGa. It starts from a lower form than the first search's, into which it settled.", "r²SCAN": 1.31, "HSE06": 1.41, "DD-PBE0": 1.42, "HISS": 1.54, "HSE06, relaxed": 1.35}, {"member": "cell 8, site 99", "note": "Its own metals are In2.", "r²SCAN": 2.93, "HSE06": 3.03, "DD-PBE0": 3.05, "HISS": 3.28, "HSE06, relaxed": 3.03}], "agreement": {"margin": 0.05, "all methods": {"on_each_member's_sign": {"agree": 2, "disagree": 0}, "on_each_pair's_order": {"agree": 1, "disagree": 0}}, "HSE06 against r²SCAN": {"on_each_member's_sign": {"agree": 2, "disagree": 0}, "on_each_pair's_order": {"agree": 1, "disagree": 0}, "mean_difference": 0.1, "mean_absolute_difference_as_percent_of_the_mean_size": 4.7, "mean_absolute_difference_in_changes_between_members_as_percent_of_their_mean_size": 0.0}, "DD-PBE0 against r²SCAN": {"on_each_member's_sign": {"agree": 2, "disagree": 0}, "on_each_pair's_order": {"agree": 1, "disagree": 0}, "mean_difference": 0.115, "mean_absolute_difference_as_percent_of_the_mean_size": 5.4, "mean_absolute_difference_in_changes_between_members_as_percent_of_their_mean_size": 0.6}, "HISS against r²SCAN": {"on_each_member's_sign": {"agree": 2, "disagree": 0}, "on_each_pair's_order": {"agree": 1, "disagree": 0}, "mean_difference": 0.29, "mean_absolute_difference_as_percent_of_the_mean_size": 13.7, "mean_absolute_difference_in_changes_between_members_as_percent_of_their_mean_size": 7.4}, "HSE06, relaxed against r²SCAN": {"on_each_member's_sign": {"agree": 2, "disagree": 0}, "on_each_pair's_order": {"agree": 1, "disagree": 0}, "mean_difference": 0.07, "mean_absolute_difference_as_percent_of_the_mean_size": 3.3, "mean_absolute_difference_in_changes_between_members_as_percent_of_their_mean_size": 3.7}}}]}